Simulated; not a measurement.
{"formula": "BaYPd2", "space_group": "P4/mmm", "property": "orbital make-up of the electronic states", "method": {"name": "r²SCAN, with Löwdin's projections of the states", "program": "our DFT code", "known_error": "In our tests on 61 crystals, our DFT code and VASP agreed within 0.05 eV on a centre and 1 point on a share nine times in ten, but another choice of orbitals often changes a share by 10 to 60% of itself, and typically moves a centre by 0.1 eV, or by 0.3 for an early metal's d and 0.7 for a metal's p."}, "notes": ["Our DFT code projects the states on free atoms' orbitals, made orthogonal by Löwdin's method, and our own script averages over energy, so counts and shares are approximate.", "A shell's centre is the mean energy of the middle 80% of its filled states, over all its element's atoms, and its marks are the means around their 10% and 90% points. Its count includes its share of the bonds, so a formally empty shell has one too.", "Energies are from the Fermi level, and states are counted down to −12 eV, or −17 for Ba 5p and Y 4d. A shell may have gaps between its marks, so its centre is a mean and needn't be a level. Weight in a distant band can pull a mark far out, and the centre too.", "Densities of states are of both spins, and are converged to about 5%, except beside narrow peaks and in dips. Those at the Fermi level are averaged over about 0.1 eV, so beside a steep edge they take in its tail.", "The rest of the states lies in shells that aren't named, such as most elements' outer s, or in no orbital, as between the atoms. Most metals' empty p shells aren't projected on, so their neighbours' counts and shares take in part of that weight.", "The empty d shell of Ba is projected on for the shares, and not for the counts.", "The d shells of Ba and Y are wide enough to take in part of the neighbours' states, so their weight in the filled states and at the Fermi level can be too high.", "These states are calculated without spin–orbit coupling, which would split Ba 5p."], "values": {"filled_shells": {"Ba 5p": {"electrons_per_atom": 5.9, "centre_eV": -14.09, "lower_mark_eV": -14.7, "upper_mark_eV": -13.5}, "Y 4d": {"electrons_per_atom": 2.0, "centre_eV": -2.54, "lower_mark_eV": -4.0, "upper_mark_eV": -0.4}, "Pd 4d": {"electrons_per_atom": 9.5, "centre_eV": -3.06, "lower_mark_eV": -3.8, "upper_mark_eV": -2.2}}, "states_at_the_fermi_level_per_eV_per_atom": 0.45, "mean_states_per_eV_per_atom_in_ranges_from_the_fermi_level": {"−1.5 to 0 eV": 0.47, "−0.3 to 0 eV": 0.42, "0 to 0.3 eV": 0.56, "0 to 1.5 eV": 0.76}, "shares_at_the_fermi_level_percent": {"Y 4d": 33, "Ba 5d": 31, "Pd 4d": 11, "the rest": 25}, "states_at_the_fermi_level_per_eV_per_atom_of_its_element": {"Ba 5d": 0.57, "Y 4d": 0.6, "Pd 4d": 0.095}}, "structure": {"cell": {"a": 3.63, "c": 7.573}, "sites": [["Ba", "1a", 0, 0, 0], ["Y", "1b", 0, 0, 0.5], ["Pd", "2h", 0.5, 0.5, 0.303]], "relaxed_in": "r²SCAN", "starting_structure": "a calculated one from the Alexandria database"}, "ground_state": {"method": "r²SCAN", "program": "our DFT code", "energy_above_hull_meV_per_atom": 38, "magnetic_order": "none"}, "notes_on_the_results": {"notes": ["Within 1.5 eV of the Fermi level the density of states, per eV and atom and averaged over about 0.1 eV, is highest (1.05) at +1.40 eV. Within 1.5 eV of the Fermi level it is lowest (0.16) at −0.75 eV."]}, "run_times": {"this_property": ["Our DFT code, r²SCAN single point with density of states, 2 runs (4 atoms, 500 k-points, 2,916-point k-mesh for the density of states): 39 s each on 4 vCPUs (Intel Xeon).", "Of these, the runs added for the analysis of the shells (methods run: r²SCAN) used 2.6 vCPU-minutes.", "Of these, the runs added for the analysis of the Fermi level (methods run: r²SCAN) used 2.6 vCPU-minutes.", "A calculation may also rest on runs that weren't added for it."]}}